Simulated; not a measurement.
{"formula": "InPO4·2H2O", "space_group": "P2_1/c", "property": "relaxed structure and formation energy", "method": {"name": "r²SCAN", "program": "dft", "known_error": "On oxides and halides in our tests, it missed measured formation enthalpies by 0.07 eV per atom and volumes by 1% on average. Its competing phases and elements may have used any of our builds. Put on one zero, their energies agreed within 0.13 meV per atom in nine of ten, but about one magnetic run in fifty ended in another state."}, "notes": ["A learned potential took the relaxation's first steps, and DFT finished it. No distortion of lower symmetry was looked for, except any that an order of spins or orbitals brings, so the crystal may be unstable against one.", "The hull is built from a list of measured and predicted phases of these elements, in the same method. Most of those were relaxed by a learned potential and then loosely by DFT, which in a few left the potential's cell as it was.", "The formation energy leaves out zero-point energy, which matters with so much hydrogen.", "A label such as H1 counts that element's sites, in the structure's order.", "The gap in r²SCAN is typically 20 to 30% too narrow, by our tests."], "values": {"formation_energy_eV_per_atom": -1.663, "energy_above_hull_meV_per_atom": 0, "cohesive_energy_eV_per_atom": 4.34, "band_gap_eV": 4.82, "gap_is_direct": true, "least_direct_gap_eV": 4.82, "density_g_per_cm3": 3.3, "volume_Å3_per_atom": 10.3, "magnetic_order": "none", "dimensions_of_bonding": 3, "is_polar": false, "nearest_neighbours_Å": {"H–O": 0.98, "P–O": 1.54, "In–O": 2.11}, "neighbours": {"In": "6 O at 2.11 to 2.17 Å [InO₆ octahedron, angles 83 to 98°]", "H1, H3 and H4": "1 O at 0.98 to 0.99 Å, facing 1 O at 1.61 to 1.73 Å (O–H···O 163 to 165°)", "H2": "1 O at 0.98 Å, facing 1 O at 1.80 Å (O–H···O 157°)", "P": "4 O at 1.54 Å", "O1, O2, O4 and O6": "1 P at 1.54 Å and 1 In at 2.11 to 2.16 Å (P–O–In 135 to 141°)", "O3 and O5": "2 H at 0.98 to 0.99 Å (106° apart) and 1 In at 2.16 to 2.17 Å"}, "lowest_mixture_of_other_formulas": [{"formula": "InPO4·H2O", "space_group": "P-1", "share_of_atoms": 0.75, "formation_energy_eV_per_atom": -1.863, "structure_is_from": "the Materials Project"}, {"formula": "H2O", "space_group": "Cmc2_1", "share_of_atoms": 0.25, "formation_energy_eV_per_atom": -1.045, "structure_is_from": "the Materials Project"}], "energy_above_that_mixture_meV_per_atom": -4}, "measured": ["Measured at 298 K: a = 5.451 Å, b = 10.223 Å, c = 10.300 Å and β = 120.44° (Sugiyama et al., Acta Crystallographica C, 1999; COD 2008283). The relaxed volume is 0.1% smaller. In the measured cell, the relaxed fractional coordinates put the farthest atom 0.44 Å from its measured place.", "Measured: density 3.3 g/cm³ (β, monoclinic, calculated from X-ray cell).", "Measured on InPH4O6 (Pbca): volume 9.69 Å³/atom (diffraction)."], "structure": {"cell": {"a": 5.385, "b": 10.392, "c": 10.083, "beta": 118.81}, "sites": [["In", "4e", 0.123, 0.1714, 0.2112], ["H", "4e", 0.0869, 0.0393, 0.7418], ["H", "4e", 0.3752, 0.1547, 0.5289], ["H", "4e", 0.3588, 0.5466, 0.289], ["H", "4e", 0.4035, 0.6857, 0.0257], ["P", "4e", 0.2675, 0.6431, 0.6742], ["O", "4e", 0.06, 0.6666, 0.7363], ["O", "4e", 0.161, 0.7091, 0.5192], ["O", "4e", 0.1506, 0.5501, 0.2401], ["O", "4e", 0.2962, 0.0034, 0.1601], ["O", "4e", 0.42, 0.1378, 0.4471], ["O", "4e", 0.4413, 0.2012, 0.7147]], "relaxed_in": "r²SCAN", "before_relaxation": {"source": "a calculated one from the Materials Project", "space_group": "P2_1/c", "cell": {"a": 5.385, "b": 10.3, "c": 10.06, "beta": 119.22}, "sites": [["In", "4e", 0.116, 0.1731, 0.205], ["H", "4e", 0.0951, 0.039, 0.7499], ["H", "4e", 0.371, 0.1549, 0.5254], ["H", "4e", 0.3747, 0.5471, 0.3003], ["H", "4e", 0.4064, 0.6839, 0.031], ["P", "4e", 0.2723, 0.6428, 0.6791], ["O", "4e", 0.0699, 0.6638, 0.7439], ["O", "4e", 0.1635, 0.7142, 0.5266], ["O", "4e", 0.1656, 0.5514, 0.2555], ["O", "4e", 0.2944, 0.0038, 0.1571], ["O", "4e", 0.4121, 0.1391, 0.4415], ["O", "4e", 0.4331, 0.1977, 0.7079]]}}, "notes_on_the_results": {"notes": ["Through its 6 O, In shares corners with 4 P. Through its 4 O, P shares corners with 4 In.", "The formation energy is relative to tetragonal In, H₂ molecules, black P (measured enthalpies usually start from red P or else from white P, which lies higher) and O₂ molecules.", "Another structure of this formula, in space group Pbca, lies 1 meV per atom above the crystal, which counts as a tie, and its volume is about 5% smaller.", "The relaxed crystal is itself among the listed phases, one from the Materials Project, and the Materials Project or the COD lists a sample in its space group.", "No moments survive from a start with parallel spins.", "The band gap is direct, at Γ."]}, "run_times": {"relaxation_and_ground_state": ["The learned potential PET-MAD, first guess at the structure, which DFT may not use (48 atoms): 20 s on 4 vCPUs (AMD EPYC).", "r²SCAN single point, 2 runs (48 atoms): 11 s (24 k-points, spin-polarised) and 11 s (84 k-points) on 16 vCPUs (AMD EPYC).", "r²SCAN relaxation (48 atoms, 24 k-points, 6 steps): 13 s on 16 vCPUs (AMD EPYC).", "r²SCAN single point with band energies, 2 runs (48 atoms, 24 k-points): 9 s (bands at 5 k-points) and 22 s (bands at 74 k-points) on 16 vCPUs (AMD EPYC).", "Together these used 19 vCPU-minutes."]}}